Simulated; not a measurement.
{"formula": "Bi2SiO5", "space_group": "C2/c", "property": "band gap", "method": {"name": "HSE06, without phonons or spin–orbit coupling, but for the values that name the coupling", "program": "dft", "known_error": "In our tests on 56 compounds of Tl, Pb or Bi, HSE06 without spin–orbit coupling missed the measured gap by 0.5 eV on average, and was usually too wide."}, "notes": ["HSE06's band edges were sought on its k-mesh, at points where the ground state's bands lie at or near their edges, and where its own levels pointed to a narrower gap. So a place that symmetry doesn't fix is usually taken from those bands, and is only rough.", "The change that spin–orbit coupling makes to the gap is from HSE06 made self-consistent with it.", "In our tests on 16 gaps under 4 eV, HSE06 with the coupling was 0.2 eV narrower than measured on average, and it can be 1 eV narrower in an ionic crystal.", "Coordinates of k are in the reciprocal axes of the conventional cell."], "caution": "The crystal's structure or ground state is in some doubt; see the notes after the results.", "values": {"band_gap_eV": 4.22, "gap_type": "indirect", "valence_top_at": "near k = (0, 0.27, 0)", "conduction_bottom_at": "zone-boundary point k = (0.5, 0.5, −0.5)", "least_direct_gap_eV": 4.27, "least_direct_gap_at": "zone-boundary point k = (0.5, 0.5, −0.5)", "band_gap_with_spin_orbit_eV": 3.73, "least_direct_gap_with_spin_orbit_eV": 3.77}, "structure": {"cell": {"a": 14.447, "b": 6.884, "c": 11.095, "beta": 121.52}, "sites": [["Bi", "8f", 0.0471, 0.2461, 0.4877], ["Bi", "8f", 0.1474, 0.109, 0.8406], ["Si", "8f", 0.1802, 0.4176, 0.3211], ["O", "8f", 0.0208, 0.0788, 0.9004], ["O", "8f", 0.0987, 0.5223, 0.1707], ["O", "8f", 0.1269, 0.2117, 0.3286], ["O", "8f", 0.1932, 0.4461, 0.9505], ["O", "8f", 0.1998, 0.1151, 0.6569]], "relaxed_in": "r²SCAN", "starting_structure": "a calculated one from the Alexandria database"}, "ground_state": {"method": "r²SCAN", "program": "dft", "energy_above_hull_meV_per_atom": 49, "band_gap_eV": 3.47, "band_gap_with_spin_orbit_eV": 2.99, "magnetic_order": "none"}, "notes_on_the_results": {"notes": ["The remaining notes are on the crystal's structure and ground state.", "The crystal's relaxation moved far from the starting structure.", "Another structure of this formula, one from the Materials Project in space group Cmc2_1, lies 38 meV per atom below the crystal."]}, "run_times": {"this_property": ["HSE06 single point with band energies, 2 runs (32 atoms, 12 k-points): 34 s (bands at 3 k-points) and 1.7 min (bands at 5 k-points) on 16 vCPUs.", "HSE06+SOC single point with band energies (32 atoms, 12 k-points, bands at 3 k-points): 5.6 min on 32 vCPUs (AMD EPYC).", "Together these used 3.6 vCPU-hours."]}}